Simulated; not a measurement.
{"formula": "BaBiNbO6", "space_group": "P-31c", "property": "electric field gradients and quadrupole couplings", "method": {"name": "r²SCAN", "program": "dft", "known_error": "In our tests on 74 crystals, 83 quadrupole couplings of various elements lay typically 10% from the measured ones, and within 25% four times in five, though small ones can be far off."}, "notes": ["The gradients are for atoms at rest. Vzz is the tensor's principal value of largest size. A coupling is the size of eQVzz/h, for the isotope's tabulated quadrupole moment Q (Stone, IAEA, INDC(NDS)-0833, 2021, and for Bi arXiv:2503.19488). The gradients are calculated with harder PAW data than usual, which can change the gradients at elements other than Bi by about a tenth.", "Spin–orbit coupling is left out, which can move the gradients at and beside Bi. In our tests it moved some heavy elements' by next to nothing, and Bi's in Bi₂Se₃ by over half.", "The remaining notes are on the crystal's structure and ground state.", "The gap in r²SCAN is typically 20 to 30% too narrow, by our tests."], "values": {"sites": {"Ba": {"Vzz_1e21_V_per_m2": -2.72, "asymmetry": 0.0, "isotope": "137Ba", "quadrupole_coupling_size_MHz": 15.5, "highest_NQR_line_MHz": 7.75}, "Bi": {"Vzz_1e21_V_per_m2": 4.13, "asymmetry": 0.0, "Vzz_axis": "along c", "isotope": "209Bi", "quadrupole_coupling_size_MHz": 42.1, "highest_NQR_line_MHz": 7.02}, "Nb": {"Vzz_1e21_V_per_m2": 0.47, "asymmetry": 0.0, "isotope": "93Nb", "quadrupole_coupling_size_MHz": 3.64, "highest_NQR_line_MHz": 0.607}, "O": {"Vzz_1e21_V_per_m2": 7.16, "asymmetry": 0.29, "isotope": "17O", "quadrupole_coupling_size_MHz": 4.43, "highest_NQR_line_MHz": 1.31}}}, "structure": {"cell": {"a": 5.521, "c": 11.337}, "sites": [["Ba", "2b", 0, 0, 0], ["Bi", "2c", "1/3", "2/3", 0.25], ["Nb", "2d", "2/3", "1/3", 0.25], ["O", "12i", 0.0138, 0.3982, 0.6489]], "relaxed_in": "r²SCAN", "starting_structure": "a calculated one from the Alexandria database"}, "ground_state": {"method": "r²SCAN", "program": "dft", "energy_above_hull_meV_per_atom": 62, "magnetic_order": "none"}, "notes_on_the_results": {"notes": ["By Löwdin's projections, Bi's p orbital along the axis of Vzz holds 0.54 electrons, and the two across it 0.55 each on average. These counts move charge from anions to cations, so they compare only between sites with like neighbours, and to about 0.03 electron. In our tests an imbalance of under 0.2 electron followed the gradient poorly."]}, "run_times": {"this_property": ["r²SCAN single point with electric field gradients (18 atoms, 196 k-points, 800 eV cutoff): 40 s on 4 vCPUs (AMD EPYC).", "r²SCAN single point (18 atoms, 196 k-points): 26 s on 4 vCPUs (AMD EPYC).", "Together these used 4.4 vCPU-minutes."]}}